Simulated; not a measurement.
{"formula": "Rb3CuMg2Br9", "space_group": "C2/m", "property": "relaxed structure and formation energy", "method": {"name": "r²SCAN+rVV10", "program": "dft"}, "notes": ["A learned potential took the relaxation's first steps, and DFT finished it. No distortion of lower symmetry was looked for, except any that an order of spins or orbitals brings, so the crystal may be unstable against one.", "The hull is built from a list of measured and predicted phases of these elements, in the same method. Most of those were relaxed by a learned potential and then loosely by DFT, which in a few left the potential's cell as it was.", "In our tests the cohesive energies of 22 transition metals missed by 0.4 eV per atom on average, and a compound carries its elements' errors in proportion.", "A label such as Rb1 counts that element's sites, in the structure's order.", "The formation energy is relative to bcc Rb, fcc Cu, hcp Mg and solid Br₂.", "Our list of phases has no other structure of this formula, so none was compared.", "Its gap is called direct or indirect in the zone of the magnetic cell, which is 4 times as large as the crystal's primitive cell and folds its bands.", "Without a U, the gap in r²SCAN+rVV10 of a compound with moments on an open d shell can be several times too narrow.", "r²SCAN+rVV10 can choose the wrong magnetic order, or give one to a crystal that really has none."], "caution": "Some of these results are doubtful; see the notes after them.", "values": {"formation_energy_eV_per_atom": -1.542, "energy_above_hull_meV_per_atom": 47, "cohesive_energy_eV_per_atom": 3.11, "band_gap_eV": 0.17, "gap_is_direct": true, "least_direct_gap_eV": 0.17, "density_g_per_cm3": 4.15, "volume_Å3_per_atom": 29.01, "magnetic_order": "antiferromagnetic", "kind_of_order_is_decided_in_this_method": true, "net_moment_μB_per_formula_unit": 0.0, "dimensions_of_bonding": 3, "is_polar": false, "nearest_neighbours_Å": {"Cu–Br": 2.4, "Mg–Br": 2.61, "Rb–Br": 3.42}, "neighbours": {"Rb1": "12 Br at 3.42 to 3.86 Å [RbBr₁₂ cuboctahedron]", "Rb2": "12 Br (11 at 3.54 to 3.81 and 1 at 4.27 Å) [RbBr₁₂ cuboctahedron]", "Cu": "6 Br (2 at 2.40 and 4 at 2.70 Å, the nearest two 180° apart) [CuBr₆ octahedron, uneven bonds]", "Mg": "6 Br at 2.61 to 2.77 Å [MgBr₆ octahedron, angles 85 to 95°]", "Br1 and Br2": "2 Mg at 2.62 to 2.67 Å (180° apart) and 4 Rb at 3.65 to 3.72 Å", "Br3": "1 Cu at 2.40 Å, 1 Mg at 2.77 Å and 4 Rb (1 at 3.42, 2 at 3.73 and 1 at 4.27 Å)", "Br4": "1 Mg at 2.61 Å, 1 Cu at 2.70 Å and 4 Rb at 3.54 to 3.86 Å"}, "lowest_mixture_of_other_formulas": [{"formula": "RbMgBr3", "space_group": "P6_3/mmc", "share_of_atoms": 0.667, "formation_energy_eV_per_atom": -1.848, "structure_is_by_analogy": true}, {"formula": "RbCuBr3", "space_group": "I4/mcm", "share_of_atoms": 0.333, "formation_energy_eV_per_atom": -1.071, "structure_is_from": "OQMD"}], "energy_above_that_mixture_meV_per_atom": 47}, "structure": {"cell": {"a": 12.857, "b": 7.449, "c": 9.092, "beta": 92.1}, "sites": [["Rb", "2a", 0, 0, 0], ["Rb", "4i", 0.3434, 0, 0.3267], ["Cu", "2c", 0, 0, 0.5], ["Mg", "4i", 0.3318, 0, 0.8275], ["Br", "2b", 0, 0.5, 0], ["Br", "4e", 0.25, 0.25, 0], ["Br", "4i", 0.1376, 0, 0.6854], ["Br", "8j", 0.1025, 0.2506, 0.3477]], "relaxed_in": "r²SCAN+rVV10", "before_relaxation": {"source": "a calculated one from the Alexandria database", "space_group": "P-3m1", "cell": {"a": 7.543, "c": 9.305}, "sites": [["Rb", "1a", 0, 0, 0], ["Rb", "2d", "1/3", "2/3", 0.3372], ["Cu", "1b", 0, 0, 0.5], ["Mg", "2d", "1/3", "2/3", 0.8327], ["Br", "3e", 0.5, 0, 0], ["Br", "6i", 0.165, 0.835, 0.6619]]}}, "notes_on_the_results": {"notes": ["The crystal's relaxation began in space group P-3m1 with 15 atoms in the primitive cell, and didn't keep that symmetry.", "Through its 6 Br, Cu shares corners with 6 Mg. Through its 6 Br, Mg shares corners with 3 Cu and 3 Mg (Mg–Br–Mg 180°). That count leaves out Rb.", "Against the structure on which the magnetic orders were first compared, the lowest one's relaxation strains the crystal by up to 1.9% and shifts atoms by up to 0.41 Å."], "on_the_method": {"known_error": "On compounds with a large volume per atom in our tests, it missed measured formation enthalpies by 0.06 eV per atom and volumes by 1.7% on average. Its competing phases and elements may have used any of our builds. Put on one zero, their energies agreed within 0.13 meV per atom in nine of ten, but about one magnetic run in fifty ended in another state."}}, "run_times": {"relaxation_and_ground_state": ["The learned potential PET-MAD, first guess at the structure, which DFT may not use (15 atoms): 12 s on 4 vCPUs (Intel Xeon).", "r²SCAN+rVV10 single point, 3 runs (15 atoms): from 14 s (4×4×4 k-mesh, light settings) to 20 s (18 k-points, spin-polarised) on 4 vCPUs (Intel Xeon), summing to 52 s.", "r²SCAN+rVV10 single point, 11 runs (spin-polarised): from 10 s (15 atoms, 36 k-points, light settings) to 4.3 min (60 atoms, 72 k-points) on 16 vCPUs (Intel Xeon), summing to 9.1 min.", "r²SCAN+rVV10 relaxation, 3 runs (spin-polarised): from 21 s (15 atoms, 100 k-points, 4 steps) to 5.2 min (60 atoms, 24 k-points, 10 steps) on 16 vCPUs (Intel Xeon), summing to 11 min.", "r²SCAN+rVV10 single point with band energies, 2 runs (60 atoms, 72 k-points, spin-polarised): 5.4 min (bands at 40 k-points) and 6.3 min (bands at 37 k-points) on 16 vCPUs (Intel Xeon).", "Together these used 8.5 vCPU-hours."]}}